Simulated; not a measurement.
{"formula": "AsTe3", "space_group": "Cmmm", "property": "electric field gradients and quadrupole couplings", "method": {"name": "r²SCAN+rVV10", "program": "dft", "known_error": "In our tests on 74 crystals, 83 quadrupole couplings of various elements lay typically 10% from the measured ones, and within 25% four times in five, though small ones can be far off."}, "notes": ["The gradients are for atoms at rest. Vzz is the tensor's principal value of largest size. A coupling is the size of eQVzz/h, for the isotope's tabulated quadrupole moment Q (Stone, IAEA, INDC(NDS)-0833, 2021). A site's number counts its element's sites in the structure's order.", "Spin–orbit coupling is left out, which can move the gradients at and beside Te. In our tests it moved some heavy elements' by next to nothing, and Bi's in Bi₂Se₃ by over half."], "caution": "Some of these results are doubtful; see the notes after them.", "values": {"sites": {"As": {"Vzz_1e21_V_per_m2": -1.0, "asymmetry": 0.36, "Vzz_axis": "along b", "isotope": "75As", "quadrupole_coupling_size_MHz": 7.49, "highest_NQR_line_MHz": 3.82}, "Te1": {"Vzz_1e21_V_per_m2": -8.94, "asymmetry": 0.85}, "Te2": {"Vzz_1e21_V_per_m2": -5.19, "asymmetry": 0.9}}}, "structure": {"cell": {"a": 6.117, "b": 8.798, "c": 4.24}, "sites": [["As", "2a", 0, 0, 0], ["Te", "2b", 0.5, 0, 0], ["Te", "4j", 0, 0.2319, 0.5]], "relaxed_in": "r²SCAN+rVV10", "starting_structure": "a calculated one from the Alexandria database"}, "ground_state": {"method": "r²SCAN+rVV10", "program": "dft", "energy_above_hull_meV_per_atom": 112, "magnetic_order": "none"}, "notes_on_the_results": {"notes": ["At As, a coarser mesh of k-points changes the gradient by 21%.", "By Löwdin's projections, As's p orbital along the axis of Vzz holds 1.09 electrons, and the two across it 1.09 each on average. These counts move charge from anions to cations, so they compare only between sites with like neighbours, and to about 0.03 electron. In our tests an imbalance of under 0.2 electron followed the gradient poorly.", "At Te1 and Te2, a coarser mesh of k-points may change the gradient by up to a quarter, or by 0.04 × 10²¹ V/m² where it is small.", "Where the asymmetry is near 1, Vzz's sign and axis say little."]}, "run_times": {"this_property": ["r²SCAN+rVV10 single point with electric field gradients, 2 runs (4 atoms): 12 s (3,600 k-points) and 20 s (8,424 k-points) on 16 vCPUs (AMD EPYC).", "r²SCAN+rVV10 single point (4 atoms, 1,936 k-points): 11 s on 16 vCPUs (AMD EPYC).", "Together these used 11 vCPU-minutes."]}}